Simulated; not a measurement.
{"material": "P6₃/mmc Tb(10-11) on I-4 Zr₃Te(101)", "family": "joints between two conductors", "design": {"substrate": "Zr3Te", "film": "Tb", "fit": 1}, "method": "One abrupt interface between two stoichiometric slabs in vacuum, at 0 K, with the film strained to the substrate. Indices are on the axes of each space group's standard setting. Each crystal was relaxed beforehand in r²SCAN+rVV10 in VASP. The learned potential PET-MAD ranked its faces and endings, and with D3 chose the arrangement, and but for magnetic metals and some other magnets set the film's thinning and inner displacements and each slab's far face, which DFT holds as they are. r²SCAN+rVV10 in our DFT code (PAW, 480 eV, dipole correction) relaxed up to 6 Å on each side of the interface, and the same atoms of each slab alone, for up to three pairs of endings. The values are those of the pair with the highest work of separation less the cost of its two cuts, which is the potential's less what the bare slabs gain in DFT.", "check_against_measurements": {"summary": "The works were compared with published values for 30 pairs. The 6 pairs of solid elements, whose values rest on estimated surface energies, were 0.27 J/m² off (root mean square), but the 24 of a metal on a carbide, nitride or boride, mostly measured as liquid drops and then raised by 28% (the median by which the solid metals' calculated surface energies exceed their liquids' measured surface tensions), were 1.3 J/m² too high on average, and their differences hardly beat predicting none (1.15 against 1.26 J/m²). The work functions of 41 faces, nearly all of elements, were 0.31 eV off, and 0.11 eV too low on average. Works between other compounds, and the distance, are unchecked. About a fifth of the library was added after this comparison: most of its magnets, ordered alloys and semimetals, every crystal of over 24 atoms, and those with Pr, Nd or a noble gas.", "properties": {"work of separation": {"bar": "missed, with an error in a change of 1.18 J/m², against a bar of 0.45 and 1.44 for predicting no change", "least_change_taken_as_resolved": "1.45 J/m²"}, "contact potential": {"bar": "missed, with an error in a change of 0.41 eV, against a bar of 0.30 and 0.82 for predicting no change", "least_change_taken_as_resolved": "0.45 eV"}}}, "known_limit": "Where our DFT code holds a lanthanide's 4f shell in the core, it uses pslibrary's PAW files with an added f projector. That projector was set by agreement with VASP, so a repeat in VASP isn't wholly independent.", "warnings": ["The 4f electrons of Tb are held in the core, as for a trivalent atom, by pslibrary's PAW files with an added f projector that was set by agreement with VASP.", "Nothing tests how far the two crystals would react in time, or whether this interface could be grown. Other faces, endings or oxygen contents can give very different values."], "substrate": {"formula": "Zr3Te", "space_group": "I-4", "lattice_lengths_A": [11.365, 11.365, 5.649], "face": "(101)", "cells_in_the_ending": 1, "outer_planes_before_relaxing": "Zr, Te at 0.4 Å, Zr₂ at 1.2 Å, Zr₃ at 1.7 Å", "on_the_relaxed_bare_face": "each element's outermost atom lies at a depth of 0.0 Å for Te and 0.1 Å for Zr", "bare_work_function_eV": 3.52}, "film": {"formula": "Tb", "space_group": "P6_3/mmc", "lattice_lengths_A": [3.636, 3.636, 5.632], "face": "(10-11)", "cells_in_the_ending": 1, "outer_planes_before_relaxing": "Tb, Tb at 0.5 Å, Tb at 2.7 Å", "note": "The lattice lengths are the unstrained crystal's, and the bare levels the strained film's.", "bare_work_function_eV": 3.21}, "fit": "3 cells of Tb(10-11) on 1 of Zr₃Te(101), with [1-10-1] along [1-1-1], in 72.1 Å² and 78 atoms; the film is strained by +4.2% and −1.7% in the plane and −0.9% along its normal", "values": {"work_of_separation_J_per_m2": 2.31, "shortest_distance_across_A": 2.95, "contact_potential_eV": -0.3}, "standard_errors": {"work_of_separation_J_per_m2": 0.03, "contact_potential_eV": 0.07, "shortest_distance_across_A": 0.01}, "definitions": {"work_of_separation_J_per_m2": "The energy to part the interface into two relaxed slabs, with the film still strained.", "shortest_distance_across_A": "The shortest distance between an atom of the substrate and one of the film.", "contact_potential_eV": "The film's work function less the substrate's, on the bare faces that join.", "standard_errors": "Rough allowances for tied endings, a field in a slab, charge in r²SCAN's bands or a semimetal's gap on the k-mesh. They aren't statistical, and leave out the method's own error."}, "search": ["the learned potential PET-MAD, with D3's dispersion, relaxed 48 placings of 3 pairs of endings, and has a work of separation of 2.38 J/m² for this one", "Zr₃Te ends, before relaxing and in one cell of its face, in Zr, Te at 0.4 Å, Zr₂ at 1.2 Å, Zr₃ at 1.7 Å", "Tb ends, before relaxing and in one cell of its face, in Tb, Tb at 0.5 Å, Tb at 2.7 Å", "the potential has no spin, and was given Y in place of Tb"], "other_endings": ["in the same DFT with Zr₃Te ending in Zr, ZrTe at 0.7 Å, ZrTe at 1.2 Å, Zr at 1.4 Å (the cut goes through a plane of Zr₂, and leaves it partly filled, with Zr), which ranks 0.05 J/m² behind: contact potential −0.17 eV and work of separation 2.24 J/m², with a bare work function of 3.38 eV for Zr₃Te and Tb–Te nearest across (its joined cell's furthest atom, of Tb, moved 0.65 Å)", "in the same DFT with Zr₃Te ending in ZrTe, ZrTe at 0.6 Å, Zr at 0.8 Å, Zr at 1.2 Å, which ranks 0.12 J/m² behind: contact potential −0.31 eV and work of separation 2.13 J/m², with a bare work function of 3.52 eV for Zr₃Te and Tb–Zr nearest across (its joined cell's furthest atom, of Tb, moved 0.74 Å)", "another pair of endings ties with the first, in this ranking or in the potential's alone, so its values could have come first"], "bonding": "shortest distance across 2.95 Å (Tb–Zr, the film's atom first); contacts within 1.17 times their covalent radii and 0.7 Å of both atoms' shortest: Tb–Zr 18.0 per nm² at 2.95–3.77 Å, Tb–Te 6.9 per nm² at 3.02–3.50 Å", "structure": {"cell_A": [[8.518, 0.0, 0.0], [0.937, 8.467, 0.0], [0.0, 0.0, 40.96]], "symbols": "Zr Zr Te Te Zr Zr Zr Te Zr Zr Zr Zr Zr Zr Te Zr Zr Zr Te Te Zr Zr Zr Te Zr Zr Zr Zr Zr Zr Te Zr Zr Zr Te Te Zr Zr Zr Te Zr Zr Zr Zr Zr Zr Te Zr Tb Tb Tb Tb Tb Tb Tb Tb Tb Tb Tb Tb Tb Tb Tb Tb Tb Tb Tb Tb Tb Tb Tb Tb Tb Tb Tb Tb Tb Tb", "substrate_atoms": 48, "positions_from_the_learned_potential_A": [[4.49, 3.32, 7.02], [4.15, 0.11, 7.27], [3.4, 6.15, 6.78], [7.34, 3.1, 7.19], [0.65, 5.53, 7.65], [6.04, 5.64, 8.26], [6.92, 0.14, 8.38], [2.8, 1.98, 8.9], [2.26, 7.97, 9.23], [3.01, 4.88, 9.58], [8.74, 3.06, 9.76], [5.56, 2.75, 9.78], [5.46, 8.18, 10.18], [8.38, 6.26, 10.44], [5.49, 5.43, 11.08], [7.78, 0.62, 11.43], [2.32, 1.77, 11.81], [3.04, 7.04, 12.01], [1.47, 4.55, 12.12], [5.17, 1.4, 12.44], [7.28, 3.68, 12.63], [4.17, 4.02, 13.22], [6.06, 7.0, 13.44], [0.94, 0.35, 13.97], [8.87, 6.37, 14.27], [1.17, 3.2, 14.72], [6.81, 1.31, 14.83], [3.6, 1.06, 14.91], [3.57, 6.51, 15.18], [6.52, 4.58, 15.48], [3.64, 3.76, 16.08], [6.87, 7.33, 16.55], [0.46, 0.06, 16.88], [1.14, 5.33, 17.09], [8.1, 2.81, 17.17], [4.28, 8.26, 17.48], [5.41, 2.02, 17.67], [2.24, 2.38, 18.25], [4.22, 5.39, 18.35], [8.57, 7.12, 19.12], [7.05, 4.69, 19.26], [7.73, 1.55, 19.93], [5.96, 8.13, 19.82], [2.69, 7.78, 19.91], [1.74, 4.76, 20.21], [4.85, 3.0, 20.39], [2.14, 1.92, 21.15], [4.76, 5.89, 21.2], [1.62, 0.58, 34.18], [4.18, 2.89, 33.68], [3.96, 0.15, 31.59], [6.52, 2.45, 31.06], [3.81, 2.56, 28.8], [3.85, 7.69, 28.3], [6.17, 2.14, 26.06], [2.73, 1.64, 25.66], [3.25, 7.58, 23.33], [5.07, 1.06, 22.85], [5.08, 6.23, 34.18], [6.71, 0.07, 33.68], [7.42, 5.79, 31.59], [1.47, 8.1, 31.06], [7.27, 8.21, 28.8], [6.38, 4.87, 28.3], [1.07, 7.77, 25.97], [6.19, 7.21, 25.43], [6.29, 4.27, 23.22], [8.45, 6.86, 22.28], [7.61, 3.41, 34.18], [1.65, 5.72, 33.68], [1.43, 2.97, 31.59], [4.0, 5.28, 31.06], [1.28, 5.39, 28.8], [0.38, 2.05, 28.3], [3.72, 5.0, 26.13], [8.79, 4.45, 25.6], [8.49, 1.69, 23.36], [2.73, 4.12, 23.15]], "relaxed_positions_A": [[4.49, 3.32, 7.02], [4.15, 0.11, 7.27], [3.4, 6.15, 6.78], [7.34, 3.1, 7.19], [0.65, 5.53, 7.65], [6.04, 5.64, 8.26], [6.92, 0.14, 8.38], [2.8, 1.98, 8.9], [2.26, 7.97, 9.23], [3.01, 4.88, 9.58], [8.74, 3.06, 9.76], [5.56, 2.75, 9.78], [5.46, 8.18, 10.18], [8.38, 6.26, 10.44], [5.49, 5.43, 11.08], [7.78, 0.62, 11.43], [2.32, 1.77, 11.81], [3.04, 7.04, 12.01], [1.47, 4.55, 12.12], [5.17, 1.4, 12.44], [7.28, 3.68, 12.63], [4.17, 4.02, 13.22], [6.06, 7.0, 13.44], [0.94, 0.35, 13.97], [8.87, 6.37, 14.27], [1.17, 3.2, 14.72], [6.81, 1.31, 14.83], [3.6, 1.06, 14.91], [3.57, 6.51, 15.18], [6.52, 4.58, 15.48], [3.66, 3.75, 16.08], [6.86, 7.35, 16.53], [0.44, 0.09, 16.89], [1.13, 5.38, 17.08], [8.13, 2.85, 17.17], [4.27, 8.25, 17.49], [5.46, 1.99, 17.65], [2.29, 2.39, 18.27], [4.21, 5.38, 18.37], [8.55, 7.17, 19.15], [7.05, 4.71, 19.25], [7.81, 1.61, 19.94], [5.92, 8.13, 19.85], [2.69, 7.81, 19.92], [1.71, 4.72, 20.21], [4.85, 3.01, 20.36], [2.16, 1.94, 21.18], [4.74, 5.89, 21.26], [1.52, 0.54, 34.06], [4.08, 2.85, 33.56], [3.86, 0.11, 31.47], [6.43, 2.41, 30.94], [3.71, 2.53, 28.68], [3.75, 7.65, 28.18], [6.08, 2.12, 25.92], [2.67, 1.63, 25.62], [3.18, 7.63, 23.31], [4.97, 1.09, 22.81], [4.98, 6.19, 34.06], [6.61, 0.03, 33.56], [7.32, 5.75, 31.47], [1.37, 8.06, 30.94], [7.18, 8.17, 28.68], [6.28, 4.83, 28.18], [0.96, 7.71, 25.82], [6.07, 7.17, 25.31], [6.32, 4.24, 23.14], [8.42, 6.87, 22.28], [7.51, 3.37, 34.06], [1.55, 5.68, 33.56], [1.33, 2.93, 31.47], [3.9, 5.24, 30.94], [1.18, 5.35, 28.68], [0.29, 2.01, 28.18], [3.64, 4.99, 26.09], [8.71, 4.41, 25.52], [8.42, 1.7, 23.33], [2.68, 4.17, 23.15]], "largest_force_eV_per_A": 0.032}, "run_times": ["structure search with the learned potential PET-MAD and D3 (78 atoms): 158 s on 16 vCPUs (AMD EPYC).", "r²SCAN+rVV10 relaxation of a slab in our DFT code, 7 runs (30 to 78 atoms): 62 to 196 s each on 16 vCPUs (AMD EPYC, Intel Xeon).", "r²SCAN+rVV10 single point of a slab in our DFT code, 7 runs (30 to 78 atoms): 36 to 312 s each on 16 vCPUs (AMD EPYC, Intel Xeon)."]}